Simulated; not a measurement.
{"formula": "Y2InTe4", "space_group": "Fd-3m", "property": "Bader charges", "method": {"name": "r²SCAN+rVV10, with Bader's analysis of the density", "program": "our DFT code", "known_error": "In our tests on over 100 crystals, our DFT code's and VASP's mean charges of an element differed by 0.01 e in the median, and by about 0.3 e at most, in perchlorates, where our DFT code's match a calculation with all the electrons."}, "notes": ["A Bader charge is not an oxidation state: in a salt it's usually smaller, and in an alloy it also counts how the atoms share the space.", "Our own script averages the atoms' charges, and gives any maximum of the density on a bond between two like atoms of a non-metal or metalloid to those atoms.", "Electrons between the atoms, as in an electride, count as an atom's unless the density has a maximum there.", "The values leave out spin–orbit coupling."], "structure": {"origin_choice": 2, "cell": {"a": 12.641}, "sites": [["Y", "16c", 0, 0, 0], ["In", "8b", 0.375, 0.375, 0.375], ["Te", "32e", 0.2427, 0.2427, 0.2427]], "relaxed_in": "r²SCAN+rVV10", "starting_structure": "a calculated one from the Alexandria database"}, "values": {"mean_charges_e": {"Y": 1.85, "In": 0.75, "Te": -1.11}, "mean_basin_volumes_Å3": {"Y": 16.6, "In": 28.1, "Te": 47.7}}, "ground_state": {"method": "r²SCAN+rVV10", "program": "our DFT code", "energy_above_hull_meV_per_atom": 81, "magnetic_order": "none"}, "run_times": {"this_property": ["Our DFT code, r²SCAN+rVV10 single point with Bader charges (14 atoms, 6×6×6 k-mesh): 57 s on 4 vCPUs (Intel Xeon)."]}}